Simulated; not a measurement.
{"formula": "Cs4Zn2PbSn", "space_group": "Amm2", "property": "spin–orbit splittings at the band edges", "method": {"name": "r²SCAN with spin–orbit coupling", "program": "dft", "known_error": "In our tests on 11 semiconductors with no atom heavier than tellurium, r²SCAN's split-off energies were typically 5% under the measured ones (in Carrier and Wei, arXiv:cond-mat/0403409), while its gaps are usually too narrow, and its spin splittings have had only one test against measurement (Sakano et al., arXiv:1205.3005)."}, "notes": ["The bands, and so the gap, were made self-consistent with spin–orbit coupling, with no atom moved.", "Coordinates of k are in the reciprocal axes of the conventional cell."], "caution": "The crystal's structure or ground state is in some doubt; see the notes after the results.", "structure": {"cell": {"a": 7.12, "b": 12.13, "c": 8.283}, "sites": [["Cs", "4d", 0, 0.1638, 0], ["Cs", "4e", 0.5, 0.1653, 0.3258], ["Zn", "4c", 0.2528, 0, 0.6663], ["Pb", "2a", 0, 0, 0.4325], ["Sn", "2b", 0.5, 0, 0.8948]], "relaxed_in": "r²SCAN", "starting_structure": "a calculated one from the Open Quantum Materials Database"}, "values": {"r²SCAN_gap_without_the_coupling_eV": 0.86, "r²SCAN_gap_with_the_coupling_eV": 0.86, "valence_top_at": "near k = (0, 0.04, 0)", "conduction_bottom_at": "near k = (0.06, 0.04, 0)", "valence_spin_splitting_meV": 12, "valence_spin_splitting_coefficient_α_eV_Å": 0.27, "conduction_spin_splitting_meV": 13, "conduction_spin_splitting_coefficient_α_eV_Å": 0.14}, "ground_state": {"method": "r²SCAN", "program": "dft", "energy_above_hull_meV_per_atom": 0, "magnetic_order": "none"}, "notes_on_the_results": {"notes": ["Without the coupling, neither edge is a threefold level that lies clear of the other bands, so no split-off energy is given.", "Spins at the valence edge: the band's two branches lie 12 meV apart. The edge lies 0.022 Å⁻¹ from Γ, where time reversal makes them meet, and 2.5 meV higher than the band there. Near Γ they part by 2αk, with a linear coefficient α of 0.27 eV Å along [0 1 0], 0.07 along [1 0 0], and next to nothing at right angles to both. The spins keep mostly to one axis, along [1 0 0]. Their component along it makes up 95% of their squared length, with each direction of k weighted by its splitting squared. Rashba's pattern makes up 73% of the spins' squared length, with the same weights.", "Spins at the conduction edge: the band's two branches lie 13 meV apart. The edge lies 0.059 Å⁻¹ from Γ, where time reversal makes them meet, and 2.7 meV lower than the band there. Near Γ they part by 2αk, with a linear coefficient α of 0.14 eV Å along [0 1 0], under 0.05 along [1 0 0], and next to nothing at right angles to both. The edge's offset is partly in a direction with less splitting, and parts the levels only as 0.029 Å⁻¹ would at the largest α. The spins mix Rashba's pattern with Dresselhaus's. Their component along any one axis makes up at most 90% of their squared length, with each direction of k weighted by its splitting squared. Rashba's pattern makes up 20% of the spins' squared length, with the same weights.", "The remaining notes are on the crystal's structure and ground state.", "Spin–orbit coupling narrows the gap in r²SCAN little, if at all. In our tests on such compounds of Pb, Bi or Po, that gap was typically 20 to 30% narrower than HSE06's, which may itself be too wide."]}, "run_times": {"this_property": ["r²SCAN+SOC single point with band energies (8 atoms, 48 k-points, with a search for the band edges over many further k-points): 24 s on 16 vCPUs (AMD EPYC)."]}}